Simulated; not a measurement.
{"formula": "Cu2MoS4", "space_group": "P-42m", "property": "point defect", "of": {"defect": "Mg on Cu's site"}, "method": {"name": "r²SCAN+rVV10 supercell at one k-point, searched from several starting structures in PBEsol, corrected for its size, and set against HSE06's band edges", "program": "VASP 6.6.1, with our DFT code for the band edges and the permittivity, and pydefect 0.10.1 for the correction"}, "notes": ["Charges from +1 to −1 were calculated, in a supercell of 56 atoms whose images lie 10.7 Å apart. There, at one mean-value k-point, away from Γ, VASP relaxed eleven defect structures with PBEsol, and then, with r²SCAN+rVV10, the best at each charge that the defect held. A relaxation stops, often at its first step in the second functional, once it is predicted to gain under 4 meV more in the first or 8 meV in the second, and that gain is counted. One that runs out of steps may have up to 50 meV left. The size correction (after Kumagai and Oba) uses a static permittivity of 5.0 to 7.7 by axis.", "Only the nearest neighbours are listed, so longer bonds may be left out.", "The remaining notes are on the crystal's structure and ground state.", "r²SCAN+rVV10 puts Cu's and Ag's filled d levels too high, so such a compound's gap is typically 0.6 to 1.1 eV too narrow, and can close."], "caution": "Some of these results are doubtful; see the notes after them.", "structure": {"cell": {"a": 5.36, "c": 5.166}, "sites": [["Cu", "2e", 0.5, 0, 0], ["Mo", "1a", 0, 0, 0], ["S", "4n", 0.2404, 0.2404, 0.2494]], "relaxed_in": "r²SCAN+rVV10", "starting_structure": "a calculated one from the Alexandria database"}, "values": {"host_band_gap_eV": 1.83, "stable_charges": [1, 0], "further_charges_may_be_stable": true, "transition_levels": [{"charges": "+1/0", "above_valence_band_eV": 0.89, "below_conduction_band_eV": 0.94, "kind": "electron localised at the defect"}], "formation_energy_with_fermi_level_at_valence_band_top_eV": {"+1": 1.21, "0": 2.1}, "formation_energy_with_fermi_level_in_mid_gap_eV": 2.1, "growth_for_these_energies": {"favours_the_defect": "most", "chemical_potentials_from_elements_at_0_K_eV": {"Mg": -3.34, "Cu": -0.52}, "in_equilibrium_with": ["the phases into which the crystal would decompose, in its place", "solid CuS from our own calculations", "solid MgS from the Materials Project"]}, "unpaired_electrons": {"+1": 0, "0": 1}, "capture_of_a_carrier": {"charge_before": 0, "captures": "hole", "zero_phonon_line_eV": 0.89, "relaxation_energy_eV": 0.09, "mean_phonon_energy_meV": null, "huang_rhys_factor": null, "classical_barrier_to_nonradiative_capture_eV": null, "emission_peak_if_radiative_eV": 0.8, "emission_width_at_300_K_eV": 0.16}}, "ground_state": {"method": "r²SCAN+rVV10", "program": "our DFT code", "energy_above_hull_meV_per_atom": 75, "magnetic_order": "none"}, "notes_on_the_results": {"notes": ["Aligned by the mean electrostatic potential, HSE06's valence-band top lies 0.49 eV below r²SCAN+rVV10's, and its conduction-band bottom 0.18 eV above r²SCAN+rVV10's, whose gap is 1.16 eV with the supercell's settings. Unless it is said below, a deep level stays put while those edges move, so its depth changes by that edge's shift.", "At the level (+1/0) the electron is localised on a single Mo (one with 4 S neighbours). Its energy is taken from the orbital that it fills, in the distorted cell with that orbital empty, since r²SCAN would spread it out, and moves with the conduction-band bottom from r²SCAN to HSE06. It isn't known whether the defect can turn negative, since no starting structure put a second electron into the first one's distortion.", "At a charge of +1, it has 4 S at 2.45 Å and 2 Mo at 2.81 Å, where Cu had 4 S at 2.29 Å and 2 Mo at 2.68 Å. At a charge of 0 the defect has the localised electron. 52% of its orbital is on one Mo, with 9% on another Mo and 7% on one Cu, up to 5.1 Å away. The first Mo's 4 bonds to S, of 2.23 Å, lengthen by between 0.01 and 0.05 Å.", "These energies put the crystal 75 meV per atom above its competing phases of other formulas, so it is taken as level with them, which narrows the chemical potentials' range or fixes them.", "At a charge of 0 the defect can capture a hole from the valence-band top, which frees 0.89 eV. The atoms then move, by 1.0 amu^½ Å in mass-weighted distance, and give 0.09 eV to phonons, so the emission peaks at 0.80 eV. They relax too little within the cell for the phonons' energy to be told from noise, but by a classical estimate the band is 0.16 eV wide at half its height at 300 K. As it came, that energy is 45 meV, for a Huang–Rhys factor of 1.9, which is only for information. The two states' parabolas cross 1.9 eV up, which is the classical barrier to capture without light. Any error in HSE06's gap passes into these energies. With so little relaxation the barrier can't be told from noise either. In our tests in GaN, this method's emission peaks were 0.15 to 0.9 eV too low.", "These further numbers aren't settled. A state at a charge of −1 isn't counted, since this method can't put a further, loosely held electron on the same footing as the trapped first one. If it is counted, then by r²SCAN+rVV10's own states, at +1, 0 and −1, without the trapped one, (0/−1) lies 0.04 eV below the conduction-band bottom.", "No growth is in equilibrium with so unstable a crystal. Its own atoms' chemical potentials are on average 0.08 eV higher than those that are used, and one element's may be many times that, which would shift the formation energies, but not the levels.", "The remaining notes are on the crystal's structure and ground state.", "Another structure of this formula, one built by analogy with a form of Cu₂WS₄, in space group I-42m, lies 7 meV per atom below the crystal."], "on_the_method": {"known_error": "Twenty donors' levels were 0.15 eV from measured ones on average, but the seven deeper than 0.1 eV were 0.4 off and the worst 1.4; formation energies were 0.5 eV off for Schottky and Frenkel pairs, nearly all in halides, and a like calculation of neutral oxygen vacancies was 0.8 eV off."}}, "run_times": {"this_property": ["Our DFT code, r²SCAN single point, 2 runs (7 atoms): 6 s (54 k-points) and 12 s (250 k-points) on 4 vCPUs (AMD EPYC).", "Our DFT code, r²SCAN single point with band energies, 2 runs (7 atoms, 54 k-points): 8 s (bands at 62 k-points) and 10 s (bands at 24 k-points) on 4 vCPUs (AMD EPYC).", "Our DFT code, HSE06 single point with band energies (7 atoms, 108 k-points, bands at 7 k-points): 61 s on 16 vCPUs (AMD EPYC).", "Our DFT code, r²SCAN single point with band energies (7 atoms, 128 k-points, bands at 4 k-points): 7 s on 4 vCPUs (Intel Xeon).", "Our DFT code, r²SCAN DFPT Γ-point phonons, permittivity and Born charges with their ground state (7 atoms, 96 k-points, further k-points of its own for the field's response): 15 s on 16 vCPUs (AMD EPYC).", "pydefect, finite-size charge corrections, 18 runs: 2 to 4 s each on 4 vCPUs (AMD EPYC), summing to 41 s.", "Its runs, timed or not, include those on the perfect crystal, and any on an element, but not those behind its hull of competing phases."]}}